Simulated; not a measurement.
{"formula": "NaLi3Zr2S6", "space_group": "C2/m", "property": "Bader charges", "method": {"name": "r²SCAN, with Bader's analysis of the density", "program": "our DFT code", "known_error": "In our tests on over 100 crystals, our DFT code's and VASP's mean charges of an element differed by 0.01 e in the median, and by about 0.3 e at most, in perchlorates, where our DFT code's match a calculation with all the electrons."}, "notes": ["A Bader charge is not an oxidation state: in a salt it's usually smaller, and in an alloy it also counts how the atoms share the space.", "Our own script averages the atoms' charges, and gives any maximum of the density on a bond between two like atoms of a non-metal or metalloid to those atoms.", "The remaining notes are on the crystal's structure and ground state.", "The gap in r²SCAN is typically 20 to 30% too narrow, by our tests."], "structure": {"cell": {"a": 16.221, "b": 3.728, "c": 7.66, "beta": 102.41}, "sites": [["Na", "2a", 0, 0, 0], ["Li", "2c", 0, 0, 0.5], ["Li", "4i", 0.3392, 0, 0.1697], ["Zr", "4i", 0.3443, 0, 0.6728], ["S", "4i", 0.1707, 0, 0.5721], ["S", "4i", 0.1763, 0, 0.1089], ["S", "4i", 0.4954, 0, 0.7317]], "relaxed_in": "r²SCAN", "starting_structure": "a calculated one from the Alexandria database"}, "values": {"mean_charges_e": {"Na": 0.85, "Li": 0.91, "Zr": 2.19, "S": -1.33}, "mean_basin_volumes_Å3": {"Na": 8.3, "Li": 3.8, "Zr": 12.6, "S": 30.2}}, "ground_state": {"method": "r²SCAN", "program": "our DFT code", "energy_above_hull_meV_per_atom": 42, "magnetic_order": "none"}, "run_times": {"this_property": ["Our DFT code, r²SCAN single point with Bader charges (12 atoms, 200 k-points): 33 s on 4 vCPUs (Intel Xeon)."]}}